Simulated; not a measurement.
{"formula": "SrMnSbF", "space_group": "P4/nmm", "property": "relaxed structure and formation energy", "method": {"name": "r²SCAN", "program": "dft", "known_error": "On compounds other than oxides and halides in our tests, it missed measured formation enthalpies by 0.06 eV per atom and volumes by 1.6% on average. Its competing phases and elements may have used any of our builds. Put on one zero, their energies agreed within 0.13 meV per atom in nine of ten, but about one magnetic run in fifty ended in another state."}, "notes": ["A learned potential took the relaxation's first steps, and DFT finished it. No distortion of lower symmetry was looked for, except any that an order of spins or orbitals brings, so the crystal may be unstable against one.", "The values with spin–orbit coupling rest on a further run, with no atom moved and the spins started along c. All the others leave it out.", "The hull is built from a list of measured and predicted phases of these elements, in the same method. Most of those were relaxed by a learned potential and then loosely by DFT, which in a few left the potential's cell as it was.", "In our tests the cohesive energies of 22 transition metals missed by 0.4 eV per atom on average, and a compound carries its elements' errors in proportion.", "Our list of phases has no other structure of this formula, so none was compared.", "r²SCAN can choose the wrong magnetic order, or give one to a crystal that really has none."], "caution": "Some of these results are doubtful; see the notes after them.", "values": {"formation_energy_eV_per_atom": -2.059, "energy_above_hull_meV_per_atom": 0, "cohesive_energy_eV_per_atom": 4.17, "band_gap_eV": 0.89, "gap_is_direct": false, "least_direct_gap_eV": 1.13, "density_g_per_cm3": 5.32, "volume_Å3_per_atom": 22.11, "magnetic_order": "antiferromagnetic", "kind_of_order_is_decided_in_this_method": true, "net_moment_μB_per_formula_unit": 0.0, "formation_energy_with_spin_orbit_eV_per_atom": -2.059, "band_gap_with_spin_orbit_eV": 0.8, "dimensions_of_bonding": 3, "is_polar": false, "nearest_neighbours_Å": {"Sr–F": 2.52, "Mn–Sb": 2.74}, "neighbours": {"Sr": "4 F at 2.52 Å and 4 Sb at 3.53 Å", "Mn": "4 Sb at 2.74 Å and 4 Mn at 3.05 Å", "Sb": "4 Mn at 2.74 Å and 4 Sr at 3.53 Å", "F": "4 Sr at 2.52 Å [FSr₄ tetrahedron, angles 105 to 118°]"}, "shortest_distances_of_other_pairs_Å": {"Sr–Sr": 4.0}, "lowest_mixture_of_other_formulas": [{"formula": "SrMn2Sb2", "space_group": "P-3m1", "share_of_atoms": 0.625, "formation_energy_eV_per_atom": -0.68, "structure_is_from": "the Materials Project"}, {"formula": "SrF2", "space_group": "Fm-3m", "share_of_atoms": 0.375, "formation_energy_eV_per_atom": -4.24, "structure_is_from": "the Materials Project"}], "energy_above_that_mixture_meV_per_atom": -44}, "structure": {"origin_choice": 2, "cell": {"a": 4.319, "c": 9.483}, "sites": [["Sr", "2c", 0.25, 0.25, 0.3639], ["Mn", "2a", 0.75, 0.25, 0], ["Sb", "2c", 0.25, 0.25, 0.8222], ["F", "2b", 0.75, 0.25, 0.5]], "relaxed_in": "r²SCAN", "before_relaxation": {"source": "a calculated one from the Materials Project", "space_group": "P4/nmm", "origin_choice": 2, "cell": {"a": 4.452, "c": 9.604}, "sites": [["Sr", "2c", 0.25, 0.25, 0.3671], ["Mn", "2a", 0.75, 0.25, 0], ["Sb", "2c", 0.25, 0.25, 0.8125], ["F", "2b", 0.75, 0.25, 0.5]]}}, "notes_on_the_results": {"notes": ["Through its 4 F, Sr shares edges with 4 Sr, and corners with 4 Sr (Sr–F–Sr 118°). That count leaves out Mn and Sb.", "The formation energy is relative to fcc Sr (ferromagnetic in r²SCAN, unlike the real metal; the moments lower that metal by about 8 meV per Sr atom), antiferromagnetic δ-Mn (lower in r²SCAN than its usual form), rhombohedral Sb and F₂ molecules.", "The relaxed crystal is itself among the listed phases, one from the Materials Project, and the Materials Project or the COD lists a sample in its space group.", "The band gap is indirect, from Γ to M. The least direct gap lies at Γ.", "Without a U, the gap in r²SCAN of a compound with moments on an open d shell can be several times too narrow."]}, "run_times": {"relaxation_and_ground_state": ["r²SCAN single point, 5 runs (8 atoms, spin-polarised): from 4 s (75 k-points) to 29 s (486 k-points) on 4 vCPUs, summing to 68 s.", "r²SCAN single point, 6 runs (16 atoms, 128 k-points, spin-polarised, light settings): 5 to 13 s each on 16 vCPUs (AMD EPYC), summing to 51 s.", "r²SCAN relaxation, 2 runs (8 atoms, spin-polarised): 16 s (100 k-points, 5 steps) and 34 s (196 k-points, 6 steps) on 4 vCPUs.", "r²SCAN single point with band energies (8 atoms, 216 k-points, bands at 91 k-points, spin-polarised): 14 s on 16 vCPUs (AMD EPYC).", "r²SCAN single point with band energies, 2 runs (8 atoms, spin-polarised): 15 s (64 k-points, bands at 10 k-points) and 18 s (216 k-points, bands at 12 k-points) on 4 vCPUs (AMD EPYC).", "r²SCAN+SOC single point with band energies (8 atoms, 64 k-points, bands at 10 k-points): 79 s on 4 vCPUs (AMD EPYC).", "Together these used 33 vCPU-minutes."]}}